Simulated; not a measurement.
{"formula": "AcNiF6", "space_group": "C2/m", "property": "refractive index and optical absorption", "method": {"name": "r²SCAN+U by independent particles, moved to HSE06's gap, without excitons, local fields, phonons or spin–orbit coupling", "program": "dft", "known_error": "We have no test on magnets, and in our tests on 54 other crystals with direct gaps over 1.2 eV, it missed the refractive index measured below the gap by 3% on average."}, "notes": ["The onsets share the error of HSE06's gap. In our tests on 44 magnetic insulators of 3d metals, HSE06 missed the measured gap, mostly an edge of absorption, by 0.7 eV on average, and was usually too wide.", "Coordinates of k are in the reciprocal axes of the conventional cell.", "The remaining notes are on the crystal's structure and ground state.", "In our tests on five chlorides and bromides, the gap in r²SCAN with a U was up to 1.5 eV too narrow. We have tested no fluoride, whose gap may be several eV too narrow.", "r²SCAN+U can choose the wrong magnetic order, or give one to a crystal that really has none.", "With a U, an order of the d orbitals can distort a crystal far more than it really does."], "caution": "Some of these results are doubtful; see the notes after them.", "structure": {"cell": {"a": 5.969, "b": 7.012, "c": 4.939, "beta": 102.94}, "sites": [["Ni", "2a", 0, 0, 0], ["Ac", "2d", 0, 0.5, 0.5], ["F", "4i", 0.2841, 0, 0.9457], ["F", "8j", 0.1084, 0.1817, 0.2872]], "relaxed_in": "r²SCAN+U (U = 2.4 eV on Ni)", "starting_structure": "a calculated one from the Open Quantum Materials Database"}, "values": {"refractive_index_at_long_wavelengths": 1.69, "electronic_permittivity": 2.85, "refractive_index_at_589_nm": 1.73, "refractive_index_at_589_nm_by_polarisation": {"along b": 1.68, "along c": 1.71, "perpendicular to the bc plane": 1.79}, "birefringence_at_long_wavelengths": 0.1, "birefringence_at_589_nm": 0.107, "abbe_number": 21, "onset_of_direct_absorption_at_1_per_μm_eV": 3.02, "onset_above_band_gap_eV": 0.36, "onset_of_direct_absorption_at_10_per_μm_eV": 4.88, "direct_absorption_at_589_nm_per_μm": 0, "efficiency_of_an_ideal_solar_cell_0.5_μm_thick_by_direct_absorption_percent": 3.7}, "ground_state": {"method": "r²SCAN+U", "program": "dft", "energy_above_hull_meV_per_atom": 0, "magnetic_order": "ferromagnetic", "kind_of_order_is_decided_in_this_method": false}, "notes_on_the_results": {"notes": ["Every transition is moved up by 1.80 eV, which makes the least direct gap 2.82 eV, as in HSE06. The band gap in HSE06 is 2.66 eV, and without phonons nothing is absorbed between the two.", "The transition across r²SCAN+U's least direct gap, at the zone-boundary point k = (0, 1, 0), is forbidden or nearly so: its Kane energy 2|p|²/m is under 0.01 eV. No transition at that point up to 3.0 eV higher has a mean Kane energy of 1 eV.", "Some polarisation reaches 1 per μm at 2.97 eV, but from 3.71 to 4.01 eV none does, and only at 4.13 eV do they all. The first polarisation lies at 40° from c and the last along b, 90° apart. In between, the strongest absorption falls back to 0.02 per μm, at 3.78 eV.", "Up to 10 eV, the mean ε₂, smoothed by 0.1 eV, has peaks of 0.55 at 3.4 eV, 1.2 at 5.2 eV, 1.9 at 6.5 eV and 1.7 at 7.6 eV.", "Sunlight (AM1.5G) offers 4.4 mA/cm² above the band gap of 2.66 eV, of which a film 500 nm thick on a mirror, with no reflection at its front, absorbs 1.7 by direct transitions. With only the radiative loss of a perfect absorber with that gap, a film's efficiency would be 3.7%. That is as uncertain as the absorption near the edge.", "The shift exceeds the gap that it corrects, so the strength of the absorption near the edge is uncertain. Where that absorption is strong, the index is uncertain too, even at long wavelengths. In a magnet one shift for all transitions is crude, and those within an ion's own shell, which colour many such crystals, are missing.", "A weaker band lies below the main absorption, and the onset at 1 per μm may be either's.", "The remaining notes are on the crystal's structure and ground state.", "The crystal's relaxation began in space group R-3m with 8 atoms in the primitive cell, and didn't keep that symmetry.", "The magnetic order is undecided, since the lowest states are too close to rank with confidence."]}, "run_times": {"this_property": ["HSE06 single point with band energies (8 atoms, 75 k-points, bands at 6 k-points, spin-polarised): 55 s on 16 vCPUs (Intel Xeon).", "r²SCAN+U single point with independent-particle optics, 2 runs (8 atoms, 360 k-points, spin-polarised): 2.6 min (1 k-point for the optics, 28 empty bands) and 22 min (41 empty bands, k·p interpolation between the k-points) on 4 vCPUs (Intel Xeon).", "Together these used 1.9 vCPU-hours."]}}